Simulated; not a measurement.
{"formula": "GdTaO4", "space_group": "C2/c", "property": "shifts of the vibrations at Γ with pressure", "method": {"name": "harmonic modes at Γ, from force constants by displacements in r²SCAN, in cells with 2% less and more volume, with the shape and atoms relaxed, in the same magnetic order", "program": "The DFT code, with our own scripts for the modes and their slopes", "known_error": "We haven't tested a magnet's slopes against measurement, but in 14 insulators without moments, half of 62 measured slopes, all under 10 cm⁻¹ per GPa, were met within 0.4."}, "notes": ["A Grüneisen parameter is −d ln ν/d ln V, and a slope is that times the frequency over the bulk modulus, both at zero pressure and 0 K.", "In our tests, two codes' Grüneisen parameters differed by up to 0.15 for lines above 170 cm⁻¹, and mostly by up to 0.4 for those from 90 to 150, and none under 90 was compared. For a line near 90 cm⁻¹ that pressure softens fast, they were −5.9 and −4.4.", "Polar modes are taken at their transverse frequencies.", "The cell's angles change too, so the axes' changes needn't add up to the volume's.", "The values leave out spin–orbit coupling.", "The remaining notes are on the crystal's structure and ground state.", "In a wide-gap oxide of Ti, V, Nb, Ta, Mo or W, the gap in r²SCAN is typically 0 to 15% below the measured edge of absorption, by our tests.", "r²SCAN can choose the wrong magnetic order, or give one to a crystal that really has none."], "structure": {"cell": {"a": 7.052, "b": 11.092, "c": 5.087, "beta": 130.34}, "sites": [["Gd", "4e", 0, 0.1317, 0.25], ["Ta", "4e", 0, 0.6006, 0.25], ["O", "8f", 0.1547, 0.2917, 0.6607], ["O", "8f", 0.2394, 0.4685, 0.2075]], "relaxed_in": "r²SCAN", "starting_structure": "a calculated one from the Materials Project"}, "values": {"highest_mode_slope_cm-1_per_GPa": 2.8, "highest_mode_gruneisen_parameter": 0.54, "least_gruneisen_parameter_of_modes_from_50_cm-1": 0.2, "modes": [{"frequency_cm-1": 105, "symmetry": "Ag", "allowed_in": "Raman", "gruneisen_parameter": 2.3, "slope_cm-1_per_GPa": 1.5, "kinetic_energy_and_motion": "Ta 57%, Gd 33%"}, {"frequency_cm-1": 178, "symmetry": "Ag", "allowed_in": "Raman", "gruneisen_parameter": 2.18, "slope_cm-1_per_GPa": 2.5, "kinetic_energy_and_motion": "Gd 65%, Ta 25%"}, {"frequency_cm-1": 193, "symmetry": "Bu", "allowed_in": "infrared", "gruneisen_parameter": 0.2, "slope_cm-1_per_GPa": 0.2, "kinetic_energy_and_motion": "O 56%, Gd 22%, Ta 21%"}, {"frequency_cm-1": 232, "symmetry": "Ag", "allowed_in": "Raman", "gruneisen_parameter": 1.95, "slope_cm-1_per_GPa": 2.9, "kinetic_energy_and_motion": "O 98%; turns TaO₄ groups"}, {"frequency_cm-1": 321, "symmetry": "Ag", "allowed_in": "Raman", "gruneisen_parameter": 0.89, "slope_cm-1_per_GPa": 1.8, "kinetic_energy_and_motion": "O 92%; bends TaO₄ groups"}, {"frequency_cm-1": 342, "symmetry": "Ag", "allowed_in": "Raman", "gruneisen_parameter": 1.01, "slope_cm-1_per_GPa": 2.2, "kinetic_energy_and_motion": "O 99%; bends TaO₄ groups"}, {"frequency_cm-1": 471, "symmetry": "Ag", "allowed_in": "Raman", "gruneisen_parameter": 1.27, "slope_cm-1_per_GPa": 3.8, "kinetic_energy_and_motion": "O 99%; bends TaO₄ groups"}, {"frequency_cm-1": 657, "symmetry": "Ag", "allowed_in": "Raman", "gruneisen_parameter": 0.57, "slope_cm-1_per_GPa": 2.4, "kinetic_energy_and_motion": "O 94%; stretches Ta–O antisymmetrically"}, {"frequency_cm-1": 689, "symmetry": "Bg", "allowed_in": "Raman", "gruneisen_parameter": 0.78, "slope_cm-1_per_GPa": 3.5, "kinetic_energy_and_motion": "O 93%; stretches Ta–O antisymmetrically"}, {"frequency_cm-1": 815, "symmetry": "Ag", "allowed_in": "Raman", "gruneisen_parameter": 0.54, "slope_cm-1_per_GPa": 2.8, "kinetic_energy_and_motion": "O 98%; stretches Ta–O"}], "other_modes_as_cm-1_and_gruneisen_parameter": [[106, 2.4], [126, 2.0], [136, 2.4], [154, 4.1], [162, 2.3], [168, 1.4], [170, 1.14], [189, 1.86], [256, 0.37], [279, 1.53], [316, 1.4], [332, 1.7], [359, 1.75], [384, 1.53], [415, 1.12], [429, 0.89], [436, 1.44], [536, 1.13], [544, 0.59], [633, 0.89], [650, 0.88], [652, 0.76], [798, 0.55]], "bulk_modulus_GPa": 156, "percent_change_of_axes_for_1_percent_of_volume": {"a": 0.31, "b": 0.47, "c": 0.25}}, "ground_state": {"method": "r²SCAN", "program": "dft", "energy_above_hull_meV_per_atom": 0, "magnetic_order": "antiferromagnetic"}, "notes_on_the_results": {"notes": ["A separate calculation of its harmonic spectrum, by frozen waves, found no imaginary mode at its own wavevectors."]}, "run_times": {"this_property": ["r²SCAN relaxation in a fixed cell, 9 runs (12 atoms, 288 k-points, spin-polarised): from 28 s (1 step) to 1.7 min (7 steps) on 16 vCPUs (AMD EPYC), summing to 11 min.", "r²SCAN finite-difference Γ-point phonons with their ground state, 3 runs (12 atoms, 60 k-points, spin-polarised): 4.9 to 5.6 min each on 16 vCPUs (AMD EPYC), summing to 16 min.", "Together these used 7.2 vCPU-hours."]}}